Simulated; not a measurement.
{"formula": "CdCN2", "space_group": "R-3m", "property": "point defect", "of": {"defect": "Li on Cd's site"}, "method": {"name": "HSE06 supercell at one k-point, with the atoms held where r²SCAN left them after a search in PBEsol, and corrected for its size", "program": "VASP 6.6.1, with our DFT code for the band gap and the permittivities, and pydefect 0.10.1 for the correction", "known_error": "Only two deep acceptors' levels were checked, which were 0.06 and 0.13 eV deeper than measured."}, "notes": ["Charges from +1 to −1 were calculated, in a supercell of 64 atoms whose images lie 9.5 Å apart. There, at one mean-value k-point, away from Γ, VASP relaxed five defect structures with PBEsol, and then, with r²SCAN, the best at each charge that the defect held. A relaxation stops, often at its first step in the second functional, once it is predicted to gain under 4 meV more in the first or 8 meV in the second, and that gain is counted. One that runs out of steps may have up to 50 meV left. The size correction (after Kumagai and Oba) uses a static permittivity of 8.1 to 16.9 by axis.", "Only the nearest neighbours are listed, so longer bonds may be left out.", "The remaining notes are on the crystal's structure and ground state.", "The gap in r²SCAN is typically 20 to 30% too narrow, by our tests."], "caution": "Some of these results are doubtful; see the notes after them.", "structure": {"cell": {"a": 3.547, "c": 14.549}, "sites": [["Cd", "3a", 0, 0, 0], ["C", "3b", 0, 0, 0.5], ["N", "6c", 0, 0, 0.4156]], "relaxed_in": "r²SCAN", "starting_structure": "a measured one from the Crystallography Open Database"}, "values": {"host_band_gap_eV": 3.63, "stable_charges": [0, -1], "transition_levels": [{"charges": "0/-1", "above_valence_band_eV": 0.09, "below_conduction_band_eV": 3.54, "kind": "shallow acceptor"}]}, "ground_state": {"method": "r²SCAN", "program": "our DFT code", "energy_above_hull_meV_per_atom": 0, "magnetic_order": "none"}, "notes_on_the_results": {"notes": ["VASP then ran HSE06 on two of the defect's structures and on the perfect cell, with the atoms held. Those are the states that were stable in r²SCAN or might become so, and the hybrid hasn't tested any other charge. The valence-band top is the perfect cell's highest level, moved by r²SCAN's step from its k-point to the true top, and the gap of 3.6 eV is HSE06's by our DFT code.", "As the Fermi level rises through the gap, the defect's charge goes from 0 to −1. (0/−1) is shallow: no deeper state of its hole was found, and a hydrogen-like model with a calculated band mass of 0.71 free-electron masses binds it by roughly 0.09 eV. No positive state was found to be stable in the gap.", "Counting from the valence-band top, the study from r²SCAN's energies, in the same gap, has (0/−1) shallow, about 0.09 eV from the valence-band top by a hydrogen-like model.", "At a charge of −1, it has 6 N at 2.33 to 2.42 Å, where Cd had 6 N at 2.37 Å.", "In HSE06 some of the charge is in a band at a charge of 0, so that state is left out.", "These further numbers aren't settled. A state at a charge of 0 isn't counted, since some of the charge is in a band. If it is counted, then by HSE06's own states, at 0 and −1, (0/−1) lies 0.28 eV above the valence-band top. The energy of so spread a hole depends on the cell. At its one k-point, the perfect crystal's highest filled level lies 0.04 eV below the valence-band top, and the hole gains up to 0.15 eV by exchange with itself.", "A shallow level's depth isn't the hybrid's own, since the model takes its mass and permittivity from the study in r²SCAN. HSE06 often makes so wide a gap too narrow, by a few tenths of an eV or, in the widest, by over 2 eV, so levels may lie further from one edge or both than is given, and one just inside the true gap may be missed."]}, "run_times": {"this_property": ["Our DFT code, r²SCAN single point (4 atoms, 196 k-points): 4 s on 4 vCPUs (AMD EPYC).", "Our DFT code, HSE06 single point with band energies (4 atoms, 196 k-points, bands at 2 k-points): 13 s on 16 vCPUs (AMD EPYC).", "Our DFT code, r²SCAN single point with band energies (4 atoms, 320 k-points, bands at 4 k-points): 4 s on 4 vCPUs (AMD EPYC).", "Our DFT code, r²SCAN DFPT Γ-point phonons, permittivity and Born charges with their ground state (4 atoms, 320 k-points, further k-points of its own for the field's response): 14 s on 4 vCPUs (AMD EPYC).", "pydefect, finite-size charge corrections, 5 runs: 2 to 3 s each on 4 vCPUs, summing to 13 s.", "Its runs, timed or not, include those on the perfect crystal, and the semilocal search for the defect's structures."]}}